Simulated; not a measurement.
{"material": "ZrO2 with Y on 6.25% of the cation sites and compensating vacancies on 1.56% of the O sites, with the dopants in quasi-random arrangement 2, stress-free", "series": ["ZrO2 with 2 Y on cation sites and 1 anion vacancy, in a cell of 32 formula units, stress-free: the dopants' arrangement changes", "ZrO2 with 2 X on cation sites and 1 anion vacancy, in a cell of 32 formula units, with the dopants in quasi-random arrangement 2, stress-free: the element X changes", "ZrO2 with 2n Y on cation sites and n anion vacancies, in a cell of 32 formula units, with the dopants in quasi-random arrangement 2, stress-free: the number n changes"], "method": "Plane-wave PAW DFT in our DFT code, with static nuclei, in a neutral periodic cell of 32 formula units, Zr30Y2O63. Structures were searched with the learned potential PET-MAD, which also proposed the steps, and relaxed on r²SCAN+rVV10's forces at the k-point (¼, ¼, ¼). Values in r²SCAN, PBEsol and LDA are each relaxed again in that functional, on its own lattice, and HSE06's are single points on the r²SCAN+rVV10 structures. Energies, gaps and charges are taken on four k-points that include Γ, after a search for lower electronic states, which also tries spin in the main method, and in the others if the gap is narrow. A gap is between the last filled and the first empty level there, a defect's included. The smooth cutoff is centred at 570 eV, or 510 eV in HSE06. The cell's edges are free and its angles held. The polar phase's long axis is a, its polar and spacer layers alternate along b, and its polar axis is c. Space groups are those of the pure oxides. The starting state was tested for a plateau by relaxing its atoms further, towards 0.001 eV/Å, and then its cell if they moved, and any fall of over 0.5 meV per formula unit was kept. The reversed states and any minimum on a route weren't tested so. The cations are in one fixed quasi-random arrangement. Coordinations are Hoppe's effective ones, with their weighted bond lengths. The dopants' and vacancies' sites aren't searched again in the reversed state, so it can differ in energy. Uniform reversal is a climbing elastic band on which the rows of anions along c are held in step, as is the ions' net shift along a and b. The atoms are otherwise free. A barrier is its top over the starting state. That top wasn't tested for a second unstable direction, so a lower way may lie beside it. The polarisation is half the charge that a reversal moves along c, by Berry phases. Those phases, and the images' and the reversed state's energies, are at (¼, ¼, ¼). The steepest slope is the field along c at which the band's own path would run downhill throughout. Nothing is relaxed in a field, so it only estimates the intrinsic coercive field. Real films switch by nuclei and moving walls, at lower fields. The free path holds no atoms, and its barrier depends on the cell's size. It was searched with PET-MAD, on which its way between the saddles rests. The other methods have only the saddle that is highest in the main one.", "known_errors": ["The checks against measurements give mean differences, for r²SCAN+rVV10 unless another method is named. Our marks were set beforehand. A value's is in brackets, and changes between compositions or stresses have to be within 50% of their size, with 80% going the right way.", "The polarisation by the tetragonal route, against spontaneous ones inferred from Y-doped HfO2 films: 12% off on 3 values (mark 20%). This met our marks.", "That polarisation, against √3 times the remanent one of (111) HfO2 films with Ce, Y or Zr: 2.1 times as large on 5 values (mark 20%); the changes are 46% off; 2 of 2 go the right way. This missed our marks. A remanent value counts only the part of a film that is polar and switches.", "The steepest slope of a uniform reversal's energy against its polarisation, on the route where it's least, against the coercive fields along c of (111) HfO2 films with Ce, Y or Zr: 7.7 times as large on 5 values (mark 50%). This missed our marks. Films switch by nuclei and moving walls.", "Barriers have no measured values. Other dopants weren't checked, nor the effects of vacancies or strain.", "VASP's r²SCAN+rVV10 differs by 4% on 22 barriers (of 74 meV per formula unit on average).", "In undoped crystals, on 24 barriers (of 106 meV per formula unit on average), the differences from the RPA are 5% for r²SCAN+rVV10, 7% for r²SCAN, 5% for PBEsol, 9% for LDA and 12% for HSE06.", "The free path is searched twice, the second time harder, and the lower sound one is kept. ", "Our DFT code warns that the Berry phases' mesh is coarse, but 2×2×4 k-points changed 15 polarisations by 0.3% at most.", "Another quasi-random arrangement of the dopants changed 48 uniform barriers by 11% on average, and 37 meV per formula unit at most."], "starting_state": {"r²SCAN+rVV10": {"a_b_c_A": [5.267, 5.088, 5.114], "volume_per_cation_site_A3": 34.26, "by_element": {"Y": {"coordination": 6.9, "bond_A": 2.293, "bader_charge_e": 2.26}, "Zr": {"coordination": 6.6, "bond_A": 2.143, "bader_charge_e": 2.69}, "O": {"coordination": 3.4, "bond_A": 2.149, "bader_charge_e": -1.35}}, "mean_anion_shifts_from_fluorite_A": {"tetragonal_along_a": 0.323, "polar_along_c": 0.245, "antipolar_along_c": 0.232}}, "gap_eV": {"r²SCAN+rVV10": 4.07, "HSE06": 5.18}}, "uniform_reversal": {"by the tetragonal structure": {"motion": "The threefold oxygens go back through their fluorite sites, and the same layers end polar.", "barrier_meV_per_formula_unit": {"r²SCAN+rVV10": 19.6, "r²SCAN": 20.2, "PBEsol": 19.2, "HSE06": 20.0}, "polarisation_uC_per_cm2": {"r²SCAN+rVV10": 46.0, "r²SCAN": 44.5, "PBEsol": 46.9, "LDA": 47.8}, "steepest_slope_as_a_field_there_and_back_MV_per_cm": {"r²SCAN+rVV10": [6.0, 5.8], "r²SCAN": [6.2, 6.1], "PBEsol": [5.9, 5.9], "LDA": [8.1, 8.1]}, "reversed_state's_energy_meV_per_formula_unit": {"r²SCAN+rVV10": 2.0, "r²SCAN": 1.3, "PBEsol": 1.3, "LDA": 2.8}, "r²SCAN+rVV10": {"tetragonal_minimum": "yes", "anions'_mean_travel_against_the_cations_A": 0.502, "effective_charge_of_an_anion_over_that_travel_e": -1.99, "images": {"charge_switched_uC_per_cm2": [0.0, 5.9, 12.4, 20.9, 26.7, 34.2, 44.0, 55.2, 64.0, 70.8, 79.1, 85.9, 91.9], "energy_meV_per_formula_unit": [0.0, 3.7, 12.0, 17.0, 14.6, 6.6, 0.5, 7.3, 16.7, 19.5, 14.1, 5.9, 2.0], "largest_force_left_eV_per_A": 0.04}}, "top": {"r²SCAN+rVV10": {"a_b_c_A": [5.235, 5.106, 5.118], "volume_per_cation_site_A3": 34.2, "by_element": {"Y": {"coordination": 7.2, "bond_A": 2.308, "bader_charge_e": 2.26}, "Zr": {"coordination": 6.4, "bond_A": 2.139, "bader_charge_e": 2.69}, "O": {"coordination": 3.3, "bond_A": 2.146, "bader_charge_e": -1.35}}, "mean_anion_shifts_from_fluorite_A": {"tetragonal_along_a": 0.279, "polar_along_c": -0.132, "antipolar_along_c": -0.104}}, "gap_eV": {"r²SCAN+rVV10": 4.29, "HSE06": 5.39}}}, "with the layers changing roles": {"motion": "The spacer layers turn polar as the polar ones turn into spacers. Halfway is the Pbcn structure, or the tetragonal one where the antipolar shift vanishes.", "barrier_meV_per_formula_unit": {"r²SCAN+rVV10": 30.4, "r²SCAN": 29.2, "PBEsol": 29.8, "HSE06": 29.0}, "polarisation_uC_per_cm2": {"r²SCAN+rVV10": 45.7, "r²SCAN": 44.1, "PBEsol": 46.4, "LDA": 47.6}, "steepest_slope_as_a_field_there_and_back_MV_per_cm": {"r²SCAN+rVV10": [7.3, 4.3], "r²SCAN": [5.7, 4.4], "PBEsol": [7.0, 4.3], "LDA": [10.3, 7.2]}, "reversed_state's_energy_meV_per_formula_unit": {"r²SCAN+rVV10": 20.2, "r²SCAN": 18.9, "PBEsol": 19.7, "LDA": 22.7}, "antipolar_shift_near_halfway_A": {"r²SCAN+rVV10": 0.0, "r²SCAN": 0.0, "PBEsol": 0.0, "LDA": 0.0}, "r²SCAN+rVV10": {"anions'_mean_travel_against_the_cations_A": 0.501, "effective_charge_of_an_anion_over_that_travel_e": -1.98, "images": {"charge_switched_uC_per_cm2": [0.0, 4.2, 8.4, 12.9, 17.4, 22.5, 27.8, 33.5, 39.8, 49.4, 56.1, 61.6, 66.8, 71.5, 75.0, 79.9, 83.9, 87.7, 91.5], "energy_meV_per_formula_unit": [0.0, 1.9, 6.4, 11.9, 16.3, 18.1, 16.6, 12.1, 6.7, 4.2, 10.6, 19.0, 25.9, 29.7, 30.3, 28.4, 25.0, 21.7, 20.2], "largest_force_left_eV_per_A": 0.07}}, "top": {"r²SCAN+rVV10": {"a_b_c_A": [5.254, 5.11, 5.116], "volume_per_cation_site_A3": 34.34, "by_element": {"Y": {"coordination": 7.1, "bond_A": 2.299, "bader_charge_e": 2.26}, "Zr": {"coordination": 6.4, "bond_A": 2.136, "bader_charge_e": 2.69}, "O": {"coordination": 3.3, "bond_A": 2.144, "bader_charge_e": -1.35}}, "mean_anion_shifts_from_fluorite_A": {"tetragonal_along_a": 0.296, "polar_along_c": -0.157, "antipolar_along_c": 0.13}}, "gap_eV": {"r²SCAN+rVV10": 4.14, "HSE06": 5.23}}}, "across the cation planes": {"motion": "The threefold oxygens go on through a plane of cations, by the Pbcm structure. That moves charge the opposite way to the other two routes.", "barrier_meV_per_formula_unit": {"r²SCAN+rVV10": 140.4, "r²SCAN": 148.9, "PBEsol": 141.5, "LDA": 143.9, "HSE06": 165.5}, "polarisation_uC_per_cm2": {"r²SCAN+rVV10": 68.7, "r²SCAN": 69.7, "PBEsol": 68.5, "LDA": 69.1}, "steepest_slope_as_a_field_there_and_back_MV_per_cm": {"r²SCAN+rVV10": [14.7, 18.8], "r²SCAN": [17.0, 19.4], "PBEsol": [16.2, 18.9], "LDA": [15.9, 18.7]}, "reversed_state's_energy_meV_per_formula_unit": {"r²SCAN+rVV10": 9.3, "r²SCAN": 8.4, "PBEsol": 7.8, "LDA": 10.2}, "r²SCAN+rVV10": {"anions'_mean_travel_against_the_cations_A": 0.743, "effective_charge_of_an_anion_over_that_travel_e": -2.01, "images": {"charge_switched_uC_per_cm2": [0.0, 6.5, 13.1, 26.0, 48.4, 75.8, 93.7, 109.9, 121.8, 129.8, 137.3], "energy_meV_per_formula_unit": [0.0, 6.4, 26.0, 62.0, 110.4, 140.3, 124.1, 83.8, 54.4, 25.2, 9.3], "largest_force_left_eV_per_A": 0.07}}, "top": {"r²SCAN+rVV10": {"a_b_c_A": [5.301, 5.027, 5.061], "volume_per_cation_site_A3": 33.72, "by_element": {"Y": {"coordination": 6.7, "bond_A": 2.287, "bader_charge_e": 2.24}, "Zr": {"coordination": 6.1, "bond_A": 2.124, "bader_charge_e": 2.67}, "O": {"coordination": 3.1, "bond_A": 2.119, "bader_charge_e": -1.34}}, "mean_anion_shifts_from_fluorite_A": {"tetragonal_along_a": 0.329, "polar_along_c": 0.648, "antipolar_along_c": 0.646}}, "gap_eV": {"r²SCAN+rVV10": 4.03, "HSE06": 5.1}}}}, "easiest_uniform_route": {"r²SCAN+rVV10": "by the tetragonal structure", "r²SCAN": "by the tetragonal structure", "PBEsol": "by the tetragonal structure", "HSE06": "by the tetragonal structure"}, "lowest_free_path_found": {"search": "PET-MAD relaxed 14 paths, towards 3 reversed states. The one that was kept, by its r²SCAN+rVV10 top, began as the route by the tetragonal structure, taken as a moving front. It has 2 high summits in PET-MAD, of which r²SCAN+rVV10 refined 1.", "barrier_meV_per_formula_unit": {"r²SCAN+rVV10": 17.6, "r²SCAN": 18.8, "PBEsol": 17.4, "LDA": 11.4, "HSE06": 19.0}, "r²SCAN+rVV10": {"barrier_eV_per_cell": 0.56, "barrier_over_the_lowest_uniform_one": 0.9, "rows_of_oxygen_at_the_top": {"under a fifth of the way": 0, "on their way": 7, "over four fifths of the way": 1}}, "top": {"r²SCAN+rVV10": {"a_b_c_A": [5.23, 5.104, 5.116], "volume_per_cation_site_A3": 34.14, "by_element": {"Y": {"coordination": 7.3, "bond_A": 2.311, "bader_charge_e": 2.26}, "Zr": {"coordination": 6.4, "bond_A": 2.141, "bader_charge_e": 2.69}, "O": {"coordination": 3.3, "bond_A": 2.148, "bader_charge_e": -1.35}}, "mean_anion_shifts_from_fluorite_A": {"tetragonal_along_a": 0.274, "polar_along_c": -0.116, "antipolar_along_c": -0.091}}, "gap_eV": {"r²SCAN+rVV10": 4.35, "HSE06": 5.45}}}, "changes": {"from": "ZrO2 with Y on 6.25% of the cation sites and compensating vacancies on 1.56% of the O sites, stress-free", "the barrier to uniform reversal by the tetragonal structure, in meV per formula unit": {"r²SCAN+rVV10": -11.2, "r²SCAN": -10.6, "PBEsol": -11.0, "HSE06": -10.5, "methods_agree_on_the_sign": "yes"}, "the barrier to uniform reversal with the layers changing roles, in meV per formula unit": {"r²SCAN+rVV10": -2.5, "r²SCAN": -3.2, "PBEsol": -2.7, "LDA": 0.0, "HSE06": -2.9, "methods_agree_on_the_sign": "too close to tell"}, "the barrier to uniform reversal across the cation planes, in meV per formula unit": {"r²SCAN+rVV10": 7.5, "r²SCAN": 4.5, "PBEsol": 5.2, "LDA": 9.8, "HSE06": 1.0, "methods_agree_on_the_sign": "too close to tell"}, "the barrier on the lowest free path found, in meV per formula unit": {"r²SCAN+rVV10": -9.9, "r²SCAN": -9.0, "PBEsol": -9.4, "HSE06": -8.3, "methods_agree_on_the_sign": "yes"}, "the polarisation that reverses by the tetragonal structure, in μC/cm²": {"r²SCAN+rVV10": -2.0, "r²SCAN": -1.7, "PBEsol": -1.9, "LDA": -2.4, "methods_agree_on_the_sign": "yes"}, "the polarisation that reverses across the cation planes, in μC/cm²": {"r²SCAN+rVV10": 2.1, "r²SCAN": 1.8, "PBEsol": 2.0, "LDA": 2.3, "methods_agree_on_the_sign": "yes"}}, "r²SCAN+rVV10_structure_at_the_top_by_the_tetragonal_structure": {"cell_A": [[10.47, 0.0, 0.0], [0.0, 10.213, 0.0], [0.0, 0.0, 10.236]], "fractional_positions": {"Y": "0.9974 0.0035 0.0156; 0.0038 0.2502 0.2627", "Zr": "0.9937 0.0022 0.5179; 0.9914 0.2430 0.7628; 0.9887 0.5064 0.0255; 0.9984 0.5020 0.5238; 0.0050 0.7478 0.2720; 0.0089 0.7433 0.7728; 0.2586 0.0071 0.2791; 0.2560 0.0067 0.7749; 0.2543 0.2378 0.0329; 0.2404 0.2447 0.5264; 0.2606 0.5077 0.2814; 0.2661 0.5168 0.7581; 0.2416 0.7446 0.0291; 0.2429 0.7562 0.5190; 0.4914 0.9976 0.0246; 0.4924 0.0055 0.5280; 0.5064 0.2478 0.2758; 0.5089 0.2439 0.7789; 0.4880 0.4995 0.0276; 0.4980 0.5000 0.5261; 0.5078 0.7459 0.2776; 0.5120 0.7431 0.7815; 0.7592 0.0031 0.2720; 0.7562 0.9964 0.7727; 0.7407 0.2373 0.0295; 0.7419 0.2420 0.5229; 0.7610 0.5035 0.2801; 0.7610 0.4988 0.7764; 0.7398 0.7400 0.0305; 0.7402 0.7454 0.5234", "O": "0.1500 0.1125 0.1492; 0.1128 0.1167 0.4030; 0.1392 0.1195 0.6484; 0.1171 0.1548 0.8924; 0.0972 0.3547 0.0825; 0.1608 0.3712 0.3879; 0.1025 0.3757 0.6550; 0.1444 0.6058 0.1456; 0.1055 0.6209 0.3964; 0.1505 0.6264 0.6414; 0.1111 0.6027 0.8893; 0.0901 0.8444 0.1242; 0.1601 0.8639 0.3750; 0.0834 0.8610 0.6250; 0.1612 0.8648 0.8784; 0.3945 0.1312 0.1473; 0.3574 0.1396 0.3975; 0.3921 0.1382 0.6483; 0.3605 0.1247 0.8993; 0.3409 0.3852 0.1389; 0.4166 0.3946 0.3765; 0.3436 0.3927 0.6223; 0.3834 0.3772 0.8838; 0.3932 0.6321 0.1469; 0.3576 0.6383 0.3981; 0.3972 0.6333 0.6487; 0.3594 0.6323 0.8959; 0.3359 0.8888 0.1277; 0.4121 0.8911 0.3788; 0.3315 0.8990 0.6230; 0.4122 0.8862 0.8737; 0.6369 0.1078 0.1463; 0.6040 0.1154 0.3969; 0.6410 0.1152 0.6470; 0.6050 0.1114 0.8965; 0.5855 0.3518 0.1210; 0.6613 0.3582 0.3765; 0.5905 0.3592 0.6300; 0.6595 0.3569 0.8762; 0.6412 0.6076 0.1484; 0.6065 0.6143 0.3972; 0.6489 0.6137 0.6485; 0.6052 0.6073 0.8984; 0.5825 0.8499 0.1222; 0.6618 0.8565 0.3728; 0.5816 0.8576 0.6268; 0.6625 0.8539 0.8778; 0.8780 0.1292 0.1420; 0.8531 0.1307 0.3970; 0.8905 0.1264 0.6405; 0.8509 0.1369 0.8862; 0.8400 0.3865 0.1284; 0.9074 0.3964 0.3856; 0.8452 0.3764 0.6336; 0.9216 0.3931 0.8726; 0.8907 0.6289 0.1524; 0.8561 0.6365 0.4004; 0.8990 0.6260 0.6499; 0.8561 0.6319 0.9004; 0.8352 0.8782 0.1307; 0.9137 0.8915 0.3724; 0.8310 0.8890 0.6180; 0.9090 0.8864 0.8600"}}, "run_times": ["tighter r²SCAN+rVV10 relaxations of the phases in our DFT code, 4 runs (95 atoms): 57 to 143 s each on 8 vCPUs (Intel Xeon).", "one route's r²SCAN+rVV10 relaxations and elastic bands in our DFT code, with starts and steps from PET-MAD, 3 runs (95 atoms): 508 to 702 s each on 16 vCPUs (AMD EPYC).", "a search for paths with PET-MAD, and its r²SCAN+rVV10 saddles in our DFT code, 2 runs (95 atoms): 952 to 1,430 s each on 16 vCPUs (AMD EPYC, Intel Xeon).", "r²SCAN+rVV10 single points in our DFT code, with a search for lower electronic states and Bader charges (95 atoms): 2,205 s on 8 vCPUs (Intel Xeon).", "the phases, bands and saddle relaxed again in r²SCAN, in our DFT code, with steps from PET-MAD (95 atoms): 1,431 s on 8 vCPUs (Intel Xeon).", "tighter r²SCAN relaxations of the phases in our DFT code (95 atoms): 151 s on 8 vCPUs (AMD EPYC).", "r²SCAN single points in our DFT code, with a search for lower electronic states (95 atoms): 492 s on 8 vCPUs (AMD EPYC).", "the phases, bands and saddle relaxed again in PBEsol, in our DFT code, with steps from PET-MAD (95 atoms): 734 s on 8 vCPUs (AMD EPYC).", "tighter PBEsol relaxations of the phases in our DFT code (95 atoms): 250 s on 8 vCPUs (Intel Xeon).", "PBEsol single points in our DFT code, with a search for lower electronic states (95 atoms): 204 s on 8 vCPUs (Intel Xeon).", "the phases, bands and saddle relaxed again in LDA, in our DFT code, with steps from PET-MAD (95 atoms): 1,586 s on 8 vCPUs (Intel Xeon).", "tighter LDA relaxations of the phases in our DFT code (95 atoms): 183 s on 8 vCPUs (AMD EPYC).", "LDA single points in our DFT code, with a search for lower electronic states (95 atoms): 109 s on 8 vCPUs (AMD EPYC).", "HSE06 single points in our DFT code, with a search for lower electronic states (95 atoms): 1,786 s on 16 vCPUs (AMD EPYC).", "r²SCAN+rVV10 single points in our DFT code, with a search for lower electronic states and Berry phases (95 atoms): 703 s on 16 vCPUs (AMD EPYC).", "r²SCAN single points in our DFT code, with a search for lower electronic states and Berry phases (95 atoms): 2,536 s on 8 vCPUs (Intel Xeon).", "PBEsol single points in our DFT code, with a search for lower electronic states and Berry phases (95 atoms): 1,231 s on 8 vCPUs (Intel Xeon).", "LDA single points in our DFT code, with a search for lower electronic states and Berry phases (95 atoms): 1,123 s on 8 vCPUs (Intel Xeon)."]}